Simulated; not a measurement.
{"formula": "La3GeP", "space_group": "Pmmn", "property": "a calculation that gave no result", "of": {"calculation": "magnetocrystalline anisotropy", "settings": {"functional": "r2SCAN", "self-consistent": false}}, "method": {"name": "magnetocrystalline anisotropy, for the crystal as relaxed in r²SCAN+rVV10", "program": "dft"}, "notes": ["The remaining notes are on the crystal's structure and ground state.", "r²SCAN+rVV10 can give a metal moments that are too large, or that the real one lacks, and can choose the wrong order."], "caution": "The crystal's structure or ground state is in some doubt; see the notes after the results.", "structure": {"origin_choice": 2, "cell": {"a": 4.379, "b": 6.982, "c": 9.628}, "sites": [["La", "2a", 0.25, 0.25, 0.0688], ["La", "4e", 0.25, 0.0229, 0.6639], ["Ge", "2b", 0.25, 0.75, 0.1491], ["P", "2a", 0.25, 0.25, 0.3923]], "relaxed_in": "r²SCAN+rVV10", "starting_structure": "a calculated one from the Alexandria database"}, "ground_state": {"method": "r²SCAN+rVV10", "program": "dft", "energy_above_hull_meV_per_atom": 65, "magnetic_order": "ferromagnetic", "kind_of_order_is_decided_in_this_method": false}, "notes_on_the_results": {"notes": ["The anisotropy is not settled, since the spins' response to spin–orbit coupling could not be solved.", "The remaining notes are on the crystal's structure and ground state.", "The magnetic order is undecided, since a rougher run with opposed spins, which are slight within the atomic spheres, ended near or below parallel spins and wasn't followed up."]}, "run_times": {"this_calculation": ["r²SCAN single point with force-theorem magnetic anisotropy, stopped by an error (10 atoms, 144 k-points, spin-polarised): 65 s on 16 vCPUs (AMD EPYC)."]}}